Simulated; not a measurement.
{"formula": "NaNO2", "space_group": "Imm2", "property": "relaxed structure and ground state", "method": {"name": "r²SCAN+D3", "program": "dft", "in_general": "The crystal is relaxed with density functional theory in a plane-wave PAW code, using r²SCAN+D3, with spin. That is r²SCAN, a meta-GGA functional, with the D3(BJ) correction for dispersion forces. DFT starts from a learned potential's guess (PET-MAD or PET-OMat) where that lies near the starting structure, and from the starting structure too where the guess goes far. A few collinear magnetic orders are tried wherever a moment survives, and the relaxation keeps the starting symmetry unless such an order lowers it. All this is at 0 K, for perfectly ordered crystals, without zero-point energy, spin–orbit coupling or a Hubbard U. D3 adds an attraction between pairs of atoms, whose strength goes by their elements and their numbers of neighbours. It is used with Becke–Johnson damping and without its three-body term. D4 has one, but its pair terms differ too, since they depend on charges and have other fitted numbers. In the binding between layers, chains or molecules, that difference outweighed the triples in about half of 38 crystals that we compared. For some elements the pairs' strength can change abruptly with the number of neighbours, which put steps of up to 75 meV per atom in the energies of their measured crystals as we scaled the cells. Such steps turned up with Cr, Mn, Fe, Co, Ni, Ge, Mo, Tc, Ru, Pd, In, Sn, W, Re, Tl and Pb, though seldom with some of them."}, "values": {"volume_Å3_per_atom": 12.66, "density_g_per_cm3": 2.26, "formation_energy_eV_per_atom": -0.967, "band_gap_eV": 2.83, "least_direct_gap_eV": 3.0, "magnetic_order": "none"}, "structure": {"cell": {"a": 3.439, "b": 5.375, "c": 5.479}, "sites": [["Na", "2a", 0, 0, 0], ["N", "2a", 0, 0, 0.464], ["O", "4d", 0, 0.1963, 0.5885]], "relaxed_in": "r²SCAN+D3", "starting_structure": "a measured one from the Crystallography Open Database", "before_relaxation": {"space_group": "Imm2", "cell": {"a": 3.502, "b": 5.379, "c": 5.521}, "sites": [["Na", "2a", 0, 0, 0], ["N", "2a", 0, 0, 0.4656], ["O", "4d", 0, 0.1965, 0.5883]]}}, "measured": ["Measured at 30 K: a = 3.502 Å, b = 5.379 Å and c = 5.521 Å (Gohda et al., Acta Crystallographica B, 2000; COD 2101996). The relaxed volume is 2.6% smaller. In the measured cell, the relaxed fractional coordinates put every atom within 0.01 Å of its measured place."], "notes_on_the_results": {"notes": ["Relaxed NaNO₂: space group Imm2, 4 atoms in the primitive cell, 12.66 Å³ per atom, 2.26 g/cm³", "Neighbours: Na has 6 O (4 at 2.42 and 2 at 2.49 Å) and 1 N at 2.54 Å [1 more N at 2.94 Å]. N has 2 O at 1.26 Å (114° apart) and 1 Na at 2.54 Å. O has 1 N at 1.26 Å and 3 Na (2 at 2.42 and 1 at 2.49 Å). The shortest Na–Na distance is 3.44 Å.", "Formation energy: −0.967 eV per atom, from bcc Na (space group Im-3m), N₂ molecules and O₂ molecules.", "Magnetism: no moments survive from a start with parallel spins.", "Band gap (r²SCAN+D3): 2.83 eV, indirect, from the zone-boundary point k = (0.5, 0.5, 0.5) to a point near k = (0.44, 0, 0). The least direct gap is 3.00 eV, at a point near k = (0.47, 0, 0.02). Here k is in the reciprocal axes of the conventional cell."]}, "run_times": {"this_calculation": ["The learned potential PET-MAD, first guess at the structure, which DFT may not use (4 atoms): 13 s on 4 vCPUs (Intel Xeon).", "r²SCAN+D3 single point, 2 runs (4 atoms): 6 s (180 k-points, spin-polarised) and 6 s (768 k-points) on 4 vCPUs.", "r²SCAN+D3 relaxation (4 atoms, 180 k-points, 6 steps): 7 s on 4 vCPUs (AMD EPYC).", "r²SCAN+D3 single point with band energies, 3 runs (4 atoms, 180 k-points): from 2 s (bands at 15 k-points) to 4 s (bands at 196 k-points) on 4 vCPUs, summing to 9 s.", "s-dftd3, D3 dispersion energies at several volumes (4 atoms): 1 s on 4 vCPUs (Intel Xeon).", "Together these used 2.8 vCPU-minutes."]}}